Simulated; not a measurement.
{"formula": "Pd3Si", "space_group": "Pnma", "property": "relaxed structure and ground state", "method": {"name": "r²SCAN", "program": "dft", "in_general": "The crystal is relaxed with density functional theory in a plane-wave PAW code, using r²SCAN, a meta-GGA functional, with spin. DFT starts from a learned potential's guess (PET-MAD or PET-OMat) where that lies near the starting structure, and from the starting structure too where the guess goes far. A few collinear magnetic orders are tried wherever a moment survives, and the relaxation keeps the starting symmetry unless such an order lowers it. All this is at 0 K, for perfectly ordered crystals, without zero-point energy, spin–orbit coupling, a Hubbard U or long-range dispersion forces."}, "structure": {"cell": {"a": 5.829, "b": 7.549, "c": 5.276}, "sites": [["Pd", "4c", 0.0055, 0.25, 0.0973], ["Pd", "8d", 0.1777, 0.0525, 0.6759], ["Si", "4c", 0.393, 0.25, 0.9692]], "relaxed_in": "r²SCAN", "starting_structure": "a calculated one from the Materials Project", "before_relaxation": {"space_group": "Pnma", "cell": {"a": 5.823, "b": 7.556, "c": 5.292}, "sites": [["Pd", "4c", 0.0054, 0.25, 0.0965], ["Pd", "8d", 0.1783, 0.0521, 0.6769], ["Si", "4c", 0.394, 0.25, 0.9701]]}}, "values": {"volume_Å3_per_atom": 14.51, "density_g_per_cm3": 9.94, "formation_energy_eV_per_atom": -0.608, "cohesive_energy_eV_per_atom": 4.85, "band_gap_eV": 0.0, "magnetic_order": "none"}, "notes_on_the_results": {"notes": ["Relaxed Pd₃Si: space group Pnma, 16 atoms in the primitive cell, 14.51 Å³ per atom, 9.94 g/cm³", "Neighbours: Pd1 has 2 Si at 2.36 and 2.38 Å (123° apart) and 8 Pd at 2.79 to 2.97 Å. Pd2 has 3 Si (1 at 2.36, 1 at 2.49 and 1 at 2.56 Å) and 10 Pd at 2.79 to 3.02 Å. Si has 8 Pd at 2.36 to 2.56 Å. The shortest Si–Si distance is 3.72 Å.", "DFT ends in this structure both from the starting structure and from a learned potential's guess.", "Formation energy: −0.608 eV per atom, from fcc Pd (space group Fm-3m, ferromagnetic in r²SCAN, unlike the real metal; the moments lower it by about 10 meV per atom) and Si (space group Fd-3m).", "Magnetism: no moments. No lower state came from starting with parallel spins.", "Band gap (r²SCAN): none, so it is a metal. Its electrons could fill whole bands, but these overlap the next by at least 0.71 eV. The density of states at the Fermi level, averaged over about 0.1 eV, is 0.20 per eV per atom."]}, "run_times": {"this_calculation": ["r²SCAN single point, 3 runs (16 atoms): from 14 s (144 k-points, light settings) to 21 s (54 k-points, spin-polarised) on 4 vCPUs (AMD EPYC), summing to 54 s.", "r²SCAN single point, 3 runs (16 atoms): from 10 s to 10 s (both of those: 144 k-points, spin-polarised, light settings) on 16 vCPUs (AMD EPYC), summing to 30 s.", "r²SCAN relaxation, 3 runs (16 atoms): from 7 s (180 k-points, 2 steps) to 17 s (180 k-points, 7 steps) on 16 vCPUs (AMD EPYC), summing to 33 s.", "r²SCAN single point with band energies (16 atoms, 200 k-points, bands at 180 k-points): 17 s on 16 vCPUs (Intel Xeon).", "Together these used 25 vCPU-minutes."]}}